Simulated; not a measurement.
{"formula": "HgAs2O6", "space_group": "P-31m", "property": "lattice thermal conductivity", "of": {"temperature_K": 600}, "method": {"name": "the phonons' Boltzmann equation with three-phonon, four-phonon and isotope scattering, and wave-like tunnelling between branches, on forces from r²SCAN", "program": "The DFT code, phono3py 4.13 and FourPhonon 1.3, with our own scripts for the force constants", "known_error": "In our test of r²SCAN near 300 K on 44 crystals that are bonded in three dimensions, it lay typically 13% above single crystals' measured values and 50% above polycrystals', and one in ten was off by a factor of 2."}, "notes": ["The conductivity is a mean over directions, for the perfect lattice as it is at 0 K, whether or not that survives to this temperature.", "The force constants were fitted to the forces in 100 randomly displaced supercells, with Born charges found by perturbation theory with r²SCAN.", "The strongest bonds set the cubic forces' share, which says little of a loosely held atom.", "The carriers' medians are weighted by the heat that each mode carries, and that of the free path needn't be the product of the other two. These medians follow whichever modes still carry the heat, so more scattering can raise them.", "The carriers' speed along a direction is only its part that way, and the figures that name no direction are of the mean.", "Branches are counted from the lowest at each wavevector.", "The phonons' mesh has 1,089 wavevectors, and a listed mode's share of the heat is that of all its equivalent wavevectors together. The modes nearest Γ also stand for the longer waves that the mesh misses, so their shares, and those of the lowest frequencies, depend on the mesh.", "Tunnelling between branches is in the conductivity, and is left out of the shares of the heat and of the medians.", "Wavevectors q are in the reciprocal axes of the conventional cell.", "The values leave out spin–orbit coupling.", "The remaining notes are on the crystal's structure and ground state.", "The gap in r²SCAN is typically 20 to 30% too narrow, by our tests."], "structure": {"cell": {"a": 4.87, "c": 5.039}, "sites": [["Hg", "1a", 0, 0, 0], ["As", "2d", "1/3", "2/3", 0.5], ["O", "6k", 0.379, 0, 0.2968]], "relaxed_in": "r²SCAN", "starting_structure": "a measured one from the Crystallography Open Database"}, "values": {"conductivity_W_per_m_K": 4.4, "conductivity_by_axis_W_per_m_K": {"a": 5.6, "b": 5.6, "c": 1.9}, "isotopically_pure_conductivity_W_per_m_K": 4.4, "conductivity_in_100_nm_grains_W_per_m_K": 3.9, "conductivity_by_axis_within_one_100_nm_grain_W_per_m_K": {"a": 5.1, "b": 5.1, "c": 1.6}, "frequency_below_which_heat_is_carried_in_100_nm_grains_cm-1": {"50%": 158, "90%": 494}, "percent_of_heat_by_the_lowest_three_branches_in_100_nm_grains": 30, "lattice_thermal_diffusivity_mm2_per_s": 1.3, "isochoric_heat_capacity_MJ_per_m3_K": 3.26, "heat_carriers": {"median_free_path_nm": 4.9, "median_speed_km_per_s": 2.8, "median_lifetime_ps": 1.3, "percent_of_heat_capacity_that_carries_half_the_heat": 5.1}, "heat_carriers_along_the_best_direction": {"median_speed_km_per_s": 2.3, "median_lifetime_ps": 1.2, "percent_of_heat_capacity_that_carries_half_the_heat": 3.1}, "heat_carriers_along_the_worst_direction": {"median_speed_km_per_s": 1.8, "median_lifetime_ps": 4.0, "percent_of_heat_capacity_that_carries_half_the_heat": 0.51}, "frequency_below_which_heat_is_carried_cm-1": {"50%": 134, "90%": 417}, "percent_of_heat_by_frequency_cm-1": {"0 to 100": 38, "100 to 200": 25, "200 to 300": 12, "300 to 400": 14, "400 to 500": 3, "500 to 600": 5, "over 600": 4}, "percent_of_heat_by_branch": {"1": 10, "2": 14, "3": 12, "4": 9, "5": 6, "6": 9, "7 to 27": 40}, "modes_that_carry_the_most_heat": [{"branch": 3, "at": "q = (1/11, 0, 0)", "equivalent_wavevectors": 6, "frequency_cm-1": 46, "speed_km_per_s": 5.7, "lifetime_ps": 14, "percent_of_heat": 4.3}, {"branch": 3, "at": "q = (1/11, 0, 1/9)", "equivalent_wavevectors": 12, "frequency_cm-1": 51, "speed_km_per_s": 4.9, "lifetime_ps": 7.3, "percent_of_heat": 3.0}, {"branch": 2, "at": "q = (1/11, 0, 1/9)", "equivalent_wavevectors": 12, "frequency_cm-1": 31, "speed_km_per_s": 2.9, "lifetime_ps": 18, "percent_of_heat": 2.7}, {"branch": 2, "at": "q = (1/11, 0, 0)", "equivalent_wavevectors": 6, "frequency_cm-1": 24, "speed_km_per_s": 3.2, "lifetime_ps": 26, "percent_of_heat": 2.6}, {"branch": 3, "at": "q = (0, 0, 1/9)", "equivalent_wavevectors": 2, "frequency_cm-1": 35, "speed_km_per_s": 4.7, "lifetime_ps": 24, "percent_of_heat": 2.0}, {"branch": 1, "at": "q = (1/11, 0, 1/9)", "equivalent_wavevectors": 12, "frequency_cm-1": 27, "speed_km_per_s": 3.0, "lifetime_ps": 9.9, "percent_of_heat": 1.6}, {"branch": 2, "at": "q = (1/11, 0, 2/9)", "equivalent_wavevectors": 12, "frequency_cm-1": 44, "speed_km_per_s": 3.1, "lifetime_ps": 7.5, "percent_of_heat": 1.0}, {"branch": 1, "at": "q = (1/11, 0, 0)", "equivalent_wavevectors": 6, "frequency_cm-1": 14, "speed_km_per_s": 2.1, "lifetime_ps": 17, "percent_of_heat": 0.7}], "heat_capacity_weighted_anharmonic_linewidth_percent_of_frequency": 2.5, "cubic_forces_at_classical_thermal_displacements_percent_of_harmonic": 16, "four_phonon_percent_of_heat_carrying_phonons_scattering": 13, "tunnelling_percent_of_conductivity": 10}, "ground_state": {"method": "r²SCAN", "program": "dft", "energy_above_hull_meV_per_atom": 0, "magnetic_order": "none"}, "notes_on_the_results": {"notes": ["The conductivity would be 15% higher without four-phonon scattering, and 1% lower in the relaxation-time approximation.", "Our own correction for the longest sound waves, which phono3py's mesh samples poorly, gives 6% of the conductivity.", "The grains' walls are taken to scatter every phonon. The conductivity in grains includes 0.45 W/(m K) of tunnelling, which was calculated again with the walls' scattering added to the modes' widths. The values by axis within one grain include tunnelling.", "Tunnelling isn't calculated again for the mean values without four-phonon scattering and with one isotope of each element, but is held at 0.45 W/(m K).", "By the fitted force constants, the lowest optical mode at Γ is 98 cm⁻¹, moving the atoms mostly perpendicular to c, with 55% of its kinetic energy on Hg, 27% on As and 18% on O; and the lowest mode of the waves that double the cell, at A, is 44 cm⁻¹, moving the atoms mostly perpendicular to c, with 61% of its kinetic energy on As and 39% on O. A mode can be low because its atoms are heavy, so these shares needn't show which atom is held most loosely.", "A separate calculation of its harmonic spectrum, by frozen waves, found no imaginary mode at its own wavevectors."]}, "run_times": {"this_property": ["Drawing of randomly displaced supercells: 1 s on 4 vCPUs (AMD EPYC).", "r²SCAN single point, 70 runs: from 13 s (27 atoms, 16 k-points) to 25 s (36 atoms, 18 k-points) on 4 vCPUs (AMD EPYC), summing to 24 min.", "r²SCAN single point, 34 runs: from 8 s (45 atoms, 16 k-points) to 16 s (45 atoms, 36 k-points) on 16 vCPUs (AMD EPYC), summing to 5.8 min.", "r²SCAN DFPT permittivity and Born charges with their ground state (9 atoms, 150 k-points, further k-points of its own for the field's response): 15 s on 16 vCPUs (AMD EPYC).", "phono3py and FourPhonon, phonon Boltzmann transport with three-phonon scattering and randomly sampled four-phonon processes, after a fit of force constants to given forces (9 atoms, 1,089 three-phonon q-points): 4.8 min on 16 vCPUs (AMD EPYC).", "Together these used 4.5 vCPU-hours."]}}